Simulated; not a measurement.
{"formula": "Y3Mg2Zn2", "space_group": "C2/m", "property": "electric field gradients and quadrupole couplings", "method": {"name": "r²SCAN", "program": "dft", "known_error": "In our tests on 74 crystals, 83 quadrupole couplings of various elements lay typically 10% from the measured ones, and within 25% four times in five, though small ones can be far off."}, "notes": ["The gradients are for atoms at rest. Vzz is the tensor's principal value of largest size. A coupling is the size of eQVzz/h, for the isotope's tabulated quadrupole moment Q (Stone, IAEA, INDC(NDS)-0833, 2021). A site's number counts its element's sites in the structure's order."], "caution": "Some of these results are doubtful; see the notes after them.", "structure": {"cell": {"a": 10.498, "b": 4.954, "c": 6.49, "beta": 95.1}, "sites": [["Y", "2a", 0, 0, 0], ["Y", "4i", 0.3715, 0, 0.3144], ["Mg", "4i", 0.3146, 0, 0.7994], ["Zn", "4i", 0.1069, 0, 0.4361]], "relaxed_in": "r²SCAN", "starting_structure": "a calculated one from the Alexandria database"}, "values": {"sites": {"Y1": {"Vzz_1e21_V_per_m2": -5.1, "asymmetry": 0.08}, "Y2": {"Vzz_1e21_V_per_m2": -3.29, "asymmetry": 0.49}, "Mg": {"Vzz_1e21_V_per_m2": -0.37, "asymmetry": 0.97, "isotope": "25Mg", "quadrupole_coupling_size_MHz": 1.76, "highest_NQR_line_MHz": 0.469}, "Zn": {"Vzz_1e21_V_per_m2": -1.86, "asymmetry": 0.54, "Vzz_axis": "towards a neighbouring Zn", "isotope": "67Zn", "quadrupole_coupling_size_MHz": 5.48, "highest_NQR_line_MHz": 1.56}}}, "ground_state": {"method": "r²SCAN", "program": "dft", "energy_above_hull_meV_per_atom": 58, "magnetic_order": "none"}, "notes_on_the_results": {"notes": ["At Y1, Y2 and Mg, a coarser mesh of k-points may change the gradient by up to a quarter, or by 0.04 × 10²¹ V/m² where it is small.", "Where the asymmetry is near 1, Vzz's sign and axis say little."]}, "run_times": {"this_property": ["r²SCAN single point with electric field gradients, 2 runs (7 atoms): 12 s (1,080 k-points) and 21 s (2,400 k-points) on 16 vCPUs (AMD EPYC)."]}}